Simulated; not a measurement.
{"formula": "Y2AlSnC", "space_group": "P4/mmm", "property": "Bader charges", "method": {"name": "r²SCAN, with Bader's analysis of the density", "program": "our DFT code", "known_error": "In our tests on over 100 crystals, our DFT code's and VASP's mean charges of an element differed by 0.01 e in the median, and by about 0.3 e at most, in perchlorates, where our DFT code's match a calculation with all the electrons."}, "notes": ["A Bader charge is not an oxidation state: in a salt it's usually smaller, and in an alloy it also counts how the atoms share the space.", "Our own script averages the atoms' charges, and gives any maximum of the density on a bond between two like atoms of a non-metal or metalloid to those atoms.", "Electrons between the atoms, as in an electride, count as an atom's unless the density has a maximum there.", "The values leave out spin–orbit coupling."], "values": {"mean_charges_e": {"Y": 1.63, "Al": 1.36, "Sn": -1.81, "C": -2.82}, "mean_basin_volumes_Å3": {"Y": 15.8, "Al": 12.4, "Sn": 37.1, "C": 20.5}}, "structure": {"cell": {"a": 5.017, "c": 4.033}, "sites": [["Y", "2e", 0, 0.5, 0.5], ["Al", "1a", 0, 0, 0], ["Sn", "1c", 0.5, 0.5, 0], ["C", "1b", 0, 0, 0.5]], "relaxed_in": "r²SCAN", "starting_structure": "a calculated one from the Alexandria database"}, "ground_state": {"method": "r²SCAN", "program": "our DFT code", "energy_above_hull_meV_per_atom": 118, "magnetic_order": "none"}, "run_times": {"this_property": ["Our DFT code, r²SCAN single point with Bader charges (5 atoms, 864 k-points): 13 s on 4 vCPUs (AMD EPYC)."]}}